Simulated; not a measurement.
{"material": "amorphous Si₆₆B₃₄ oxynitride with 13% N", "nominal_atomic_percent": {"B": 12.51, "N": 8.22, "O": 54.99, "Si": 24.28}, "how_its_cells_were_made": "The learned potential PET-MAD-S 1.6 cooled 6 melts of about 100 atoms (starting temperature 4100 to 4500 K) at 110 to 120 K/ps, with its pressure corrected to DFT's, to 45% of their starting temperature, and then to 300 K in a few ps. VASP, in r²SCAN+rVV10 without spin, then relaxed each glass's atoms and volume at 0 K. Springs kept the hot anions from pairing. So fast a quench leaves more disorder than a real glass has, and the composition may really crystallise or unmix.", "cell": "Number 5 of 6. One cell's values scatter about the glass's.", "atoms_in_the_cell": {"B": 12, "N": 8, "O": 54, "Si": 24}, "structure": {"method": "A learned potential's quench, last relaxed in r²SCAN+rVV10 by our DFT code.", "cubic_cell_side_angstrom": 11.447, "positions_angstrom": {"B": [[3.68, 6.15, 11.4], [7.74, 4.89, 9.46], [6.32, 10.69, 3.7], [7.14, 5.37, 1.99], [1.56, 7.25, 10.63], [5.93, 4.78, 11.4], [2.32, 3.27, 3.55], [1.73, 1.48, 7.05], [9.22, 6.0, 10.97], [6.28, 3.04, 1.8], [0.4, 0.93, 4.98], [6.4, 3.05, 9.54]], "N": [[0.82, 0.29, 1.65], [8.28, 4.2, 8.26], [2.82, 6.58, 10.31], [6.72, 4.24, 10.23], [5.59, 2.81, 8.42], [1.5, 0.61, 5.89], [6.27, 4.4, 1.33], [8.12, 8.99, 1.62]], "O": [[4.1, 5.0, 8.51], [11.28, 2.19, 4.98], [7.57, 5.16, 3.28], [11.1, 2.74, 0.82], [8.5, 2.43, 0.53], [9.7, 11.22, 2.07], [1.69, 5.77, 7.96], [7.7, 11.36, 0.34], [8.82, 5.83, 6.09], [11.35, 0.0, 4.15], [9.65, 4.8, 0.07], [4.11, 3.5, 6.33], [4.89, 5.57, 11.08], [1.34, 2.8, 7.0], [3.45, 2.48, 3.82], [10.84, 6.92, 7.33], [6.82, 1.67, 9.95], [5.28, 4.52, 4.32], [5.16, 9.4, 6.96], [6.28, 0.26, 7.53], [6.64, 2.72, 3.08], [2.71, 10.74, 3.85], [7.25, 11.21, 2.89], [3.63, 7.46, 7.76], [0.5, 7.21, 9.76], [7.58, 3.63, 5.48], [9.6, 7.2, 0.0], [5.17, 10.08, 3.25], [1.26, 2.97, 2.78], [2.5, 4.45, 4.28], [2.27, 1.91, 0.58], [2.3, 0.99, 8.2], [8.36, 6.0, 9.89], [1.44, 7.91, 0.38], [3.51, 11.01, 1.36], [2.14, 11.19, 10.58], [1.11, 6.97, 2.8], [9.92, 2.71, 9.88], [3.12, 9.87, 8.63], [6.0, 2.01, 0.92], [3.27, 6.29, 1.25], [7.57, 6.41, 1.27], [9.86, 7.03, 2.51], [3.14, 8.63, 2.36], [11.24, 4.78, 5.78], [4.14, 0.13, 5.98], [2.66, 9.43, 6.13], [11.34, 9.24, 2.88], [6.52, 10.79, 5.07], [10.24, 2.85, 7.24], [10.86, 7.26, 4.81], [4.47, 0.47, 9.51], [6.22, 5.13, 7.02], [10.91, 4.85, 8.92]], "Si": [[9.81, 3.2, 11.43], [7.3, 1.43, 0.16], [6.81, 3.99, 4.09], [2.95, 11.36, 9.21], [3.63, 9.0, 7.36], [0.91, 2.04, 1.51], [7.78, 4.72, 6.7], [8.78, 7.56, 1.4], [11.15, 10.85, 2.66], [8.22, 10.58, 1.73], [9.87, 3.65, 8.58], [10.41, 6.21, 5.93], [2.24, 0.26, 0.66], [5.68, 1.14, 8.71], [2.71, 10.93, 5.45], [11.43, 3.23, 6.2], [3.09, 6.22, 8.64], [11.14, 7.66, 3.24], [5.0, 4.15, 7.51], [3.66, 10.11, 2.71], [5.55, 10.84, 6.33], [3.93, 3.77, 4.76], [0.24, 6.21, 8.5], [2.23, 7.46, 1.74]]}}, "density": {"method": "The volume that VASP's r²SCAN+rVV10 gave after the learned potential's quench.", "known_error": "It was 4% from the measured density (root mean square) in 45 oxide glasses and dense films.", "caution": "Some of these results are doubtful; see the notes after them.", "g_per_cm3": 1.97, "notes_on_the_results": {"caution": ["In this cell, 12% of the volume lies over 2.2 Å from any atom, where another cell of this glass has 4%. Such holes can put the density, the conductivity and the dielectric constants far under a dense film's."]}}, "thermal_conductivity": {"method": "Calculated by the harmonic theory of Allen and Feldman, in r²SCAN+rVV10 without spin, by our plane-wave PAW DFT code. That relaxed the cell's atoms again at its volume, to 0.003 eV/Å, and found its force constants by perturbation theory, at 500 eV and Γ. They were interpolated to 4×4×4 wavevectors, with the long-ranged forces of the Born charges. A mode's diffusivity sums its couplings to the others by the heat flux, and we gave that sum's delta function a Gaussian's standard deviation of 1.8 meV, which is four spacings of the lower half of the modes. The modes have Bose–Einstein statistics, and the structure is frozen at every temperature. Anharmonicity, the long free paths of sound waves, any electrons' heat and a film's interfaces are left out.", "known_error": "It usually reads low, and it failed its check on films. For about 55 bulk oxide glasses at room temperature, it gave a median 0.8 of the measured value, and 0.65 to 1.1 for eight in ten. About a quarter of those were measured as diffusivities, which we multiplied by our own heat capacities. For 19 oxide and nitride films the median was 0.8 too, but that range was 0.5 to 1.6, and it predicted the changes between one laboratory's films no better than assuming none. In–Zn and In–Ga–Zn oxides read 0.45 to 0.75, and no oxide of Hf or Zr could be checked. Other temperatures are nearly unchecked, and the cold values can be much lower still, as Si₃N₄'s was at 100 K.", "at_300_k_w_per_m_k": 0.786, "along_x_y_and_z_at_300_k_w_per_m_k": [0.703, 0.669, 0.986], "by_temperature_w_per_m_k": {"100 K": 0.373, "150 K": 0.528, "200 K": 0.64, "250 K": 0.723, "300 K": 0.786, "400 K": 0.873, "500 K": 0.929, "600 K": 0.966}}, "dielectric_response": {"method": "Perturbation theory in r²SCAN+rVV10 by our DFT code, on a shifted 2×2×2 mesh, with the ions' part from the harmonic modes at Γ. One soft mode can dominate that part in a cell.", "known_error": "These weren't themselves checked against measurements. In 356 oxide cells both constants were a median 2% above those of a method in VASP, whose static constant erred by about 25% against measured oxides. That one was 1.6 to 1.8 times too high for five of nine films with much La or Zr, and only 0.4 to 0.6 of the four highest measured constants, those of Nb₂O₅, SrTa₂O₆, LaLuO₃ and a bismuth borate.", "electronic_dielectric_constant": 2.15, "static_dielectric_constant": 3.59, "mean_born_charges_e": {"B": 2.05, "N": -1.84, "O": -1.59, "Si": 3.17}}, "run_times": ["r²SCAN+rVV10 relaxation, perturbation theory with a field and Allen–Feldman sums in our DFT code (98 atoms): 625 s on 16 vCPUs (AMD EPYC)."]}